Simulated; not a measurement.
{"formula": "Sc3Al2Ge4", "space_group": "C2/m", "property": "Bader charges", "method": {"name": "r²SCAN, with Bader's analysis of the density", "program": "our DFT code", "known_error": "In our tests on over 100 crystals, our DFT code's and VASP's mean charges of an element differed by 0.01 e in the median, and by about 0.3 e at most, in perchlorates, where our DFT code's match a calculation with all the electrons."}, "notes": ["Sites are numbered by element in the order of the structure's list, and are given only where an element's atoms differ by 0.05 e or more.", "A Bader charge is not an oxidation state: in a salt it's usually smaller, and in an alloy it also counts how the atoms share the space.", "Our own script averages the atoms' charges, and gives any maximum of the density on a bond between two like atoms of a non-metal or metalloid to those atoms.", "Electrons between the atoms, as in an electride, count as an atom's unless the density has a maximum there."], "values": {"mean_charges_e": {"Sc": 1.52, "Al": 1.5, "Ge": -1.89}, "charges_of_unlike_sites_e": {"Ge1": -2.11, "Ge2": -1.66}, "mean_basin_volumes_Å3": {"Sc": 11.8, "Al": 9.5, "Ge": 28.8}}, "structure": {"cell": {"a": 14.369, "b": 3.994, "c": 6.396, "beta": 112.5}, "sites": [["Sc", "2a", 0, 0, 0], ["Sc", "4i", 0.1305, 0, 0.5834], ["Al", "4i", 0.3277, 0, 0.0143], ["Ge", "4i", 0.2137, 0, 0.2503], ["Ge", "4i", 0.4932, 0, 0.6947]], "relaxed_in": "r²SCAN", "starting_structure": "a calculated one from the Alexandria database"}, "ground_state": {"method": "r²SCAN", "program": "our DFT code", "energy_above_hull_meV_per_atom": 12, "magnetic_order": "none"}, "run_times": {"this_property": ["Our DFT code, r²SCAN single point with Bader charges (9 atoms, 540 k-points): 13 s on 16 vCPUs (AMD EPYC)."]}}